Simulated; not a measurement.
{"formula": "CrAsO4", "space_group": "Pnma", "property": "infrared spectrum", "method": {"name": "r²SCAN+U (U = 1 eV on Cr), from the harmonic vibrations at Γ and the Born charges, with those charges from Berry phases, and with the electronic permittivity in HSE06", "program": "dft", "known_error": "In our tests of r²SCAN on 200 measured infrared and Raman lines of 41 crystals, half of the frequencies were within 1.6% and nine in ten within 7%, soft ones worst, but no intensity was compared with a measurement; none of those tests was on a magnet."}, "notes": ["In our tests HSE06's electronic permittivity was 5% below the measured one in MnO, and 7 to 25% below PBEsol+U's in four oxides.", "By symmetry, the optical modes are 9Ag + 6B1g + 9B2g + 6B3g, seen in Raman spectra alone; 11B1u + 8B2u + 11B3u, seen in infrared spectra alone; and 9Au, seen in neither.", "The lines are at their harmonic, transverse frequencies. Stability away from Γ wasn't calculated. Intensities are areas, averaged over directions and for a mole of the formula as it's written. A relative one has the largest as 100, and is null where symmetry forbids the line. Brackets give the direction of the field that is absorbed. Only the main shares of the kinetic energy are given. A line with no motion named may still stretch bonds.", "The remaining notes are on the crystal's structure and ground state.", "A real form can lie above another if it is made at high pressure or temperature. DFT can also misrank two forms, as r²SCAN puts rutile above anatase, and hcp Co above bcc.", "In our tests on oxides, the gap in r²SCAN with a U missed measured ones by 0.5 eV on average, and was about as often too wide as too narrow.", "r²SCAN+U can choose the wrong magnetic order, or give one to a crystal that really has none."], "caution": "The crystal's structure or ground state is in some doubt; see the notes after the results.", "structure": {"cell": {"a": 8.991, "b": 6.28, "c": 4.778}, "sites": [["Cr", "4a", 0, 0, 0], ["As", "4c", 0.1807, 0.25, 0.4775], ["O", "4c", 0.1144, 0.25, 0.8162], ["O", "4c", 0.3707, 0.25, 0.4125], ["O", "8d", 0.1253, 0.0246, 0.3267]], "relaxed_in": "r²SCAN+U (U = 1 eV on Cr)", "starting_structure": "a calculated one from the Materials Project"}, "values": {"infrared_active_lines": 30, "strongest_line_cm-1": 711, "its_intensity_km_per_mol": 729, "total_intensity_km_per_mol": 4534, "highest_polar_longitudinal_frequency_cm-1": 952, "lines": [{"frequency_cm-1": 57, "symmetry": "B3u (∥ a)", "relative_intensity": 0, "raman_active": false, "kinetic_energy": "O 38%, As 34%, Cr 27%"}, {"frequency_cm-1": 119, "symmetry": "Au", "relative_intensity": null, "raman_active": false, "kinetic_energy": "As 36%, Cr 32%, O 32%"}, {"frequency_cm-1": 148, "symmetry": "B3g", "relative_intensity": null, "raman_active": true, "kinetic_energy": "As 64%, O 36%", "motion": "shifts AsO₄ groups"}, {"frequency_cm-1": 155, "symmetry": "Ag", "relative_intensity": null, "raman_active": true, "kinetic_energy": "O 53%, As 47%", "motion": "shifts AsO₄ groups"}, {"frequency_cm-1": 161, "symmetry": "B1g", "relative_intensity": null, "raman_active": true, "kinetic_energy": "As 61%, O 39%", "motion": "shifts AsO₄ groups"}, {"frequency_cm-1": 163, "symmetry": "Au", "relative_intensity": null, "raman_active": false, "kinetic_energy": "O 54%, Cr 33%"}, {"frequency_cm-1": 176, "symmetry": "B1u (∥ c)", "relative_intensity": 2, "raman_active": false, "kinetic_energy": "As 50%, O 42%", "motion": "shifts AsO₄ groups"}, {"frequency_cm-1": 200, "symmetry": "B2g", "relative_intensity": null, "raman_active": true, "kinetic_energy": "O 57%, As 43%", "motion": "shifts AsO₄ groups"}, {"frequency_cm-1": 206, "symmetry": "Au", "relative_intensity": null, "raman_active": false, "kinetic_energy": "Cr 57%, O 38%"}, {"frequency_cm-1": 211, "symmetry": "B2u (∥ b)", "relative_intensity": 0, "raman_active": false, "kinetic_energy": "Cr 48%, O 48%"}, {"frequency_cm-1": 220, "symmetry": "B2u (∥ b)", "relative_intensity": 4, "raman_active": false, "kinetic_energy": "Cr 54%, O 43%"}, {"frequency_cm-1": 230, "symmetry": "Au", "relative_intensity": null, "raman_active": false, "kinetic_energy": "Cr 53%, O 33%"}, {"frequency_cm-1": 230, "symmetry": "Ag", "relative_intensity": null, "raman_active": true, "kinetic_energy": "As 78%, O 22%", "motion": "shifts AsO₄ groups"}, {"frequency_cm-1": 234, "symmetry": "B2u (∥ b)", "relative_intensity": 1, "raman_active": false, "kinetic_energy": "O 52%, Cr 40%"}, {"frequency_cm-1": 239, "symmetry": "B1u (∥ c)", "relative_intensity": 3, "raman_active": false, "kinetic_energy": "O 66%, Cr 19%, As 16%", "motion": "turns AsO₄ groups"}, {"frequency_cm-1": 241, "symmetry": "B2g", "relative_intensity": null, "raman_active": true, "kinetic_energy": "As 59%, O 41%", "motion": "shifts AsO₄ groups"}, {"frequency_cm-1": 262, "symmetry": "B3u (∥ a)", "relative_intensity": 20, "raman_active": false, "kinetic_energy": "O 63%, Cr 34%"}, {"frequency_cm-1": 268, "symmetry": "B2u (∥ b)", "relative_intensity": 0, "raman_active": false, "kinetic_energy": "Cr 73%"}, {"frequency_cm-1": 269, "symmetry": "B1u (∥ c)", "relative_intensity": 0, "raman_active": false, "kinetic_energy": "Cr 55%, O 42%"}, {"frequency_cm-1": 270, "symmetry": "B2g", "relative_intensity": null, "raman_active": true, "kinetic_energy": "O 57%, As 43%"}, {"frequency_cm-1": 270, "symmetry": "Au", "relative_intensity": null, "raman_active": false, "kinetic_energy": "Cr 59%, O 41%"}, {"frequency_cm-1": 286, "symmetry": "B3g", "relative_intensity": null, "raman_active": true, "kinetic_energy": "O 99%", "motion": "turns AsO₄ groups"}, {"frequency_cm-1": 292, "symmetry": "B1g", "relative_intensity": null, "raman_active": true, "kinetic_energy": "O 99%", "motion": "turns AsO₄ groups"}, {"frequency_cm-1": 294, "symmetry": "B3u (∥ a)", "relative_intensity": 3, "raman_active": false, "kinetic_energy": "O 59%, As 29%"}, {"frequency_cm-1": 297, "symmetry": "Ag", "relative_intensity": null, "raman_active": true, "kinetic_energy": "O 79%, As 21%", "motion": "turns AsO₄ groups"}, {"frequency_cm-1": 333, "symmetry": "B1u (∥ c)", "relative_intensity": 24, "raman_active": false, "kinetic_energy": "Cr 52%, O 42%"}, {"frequency_cm-1": 345, "symmetry": "B3u (∥ a)", "relative_intensity": 28, "raman_active": false, "kinetic_energy": "O 62%, As 21%, Cr 17%"}, {"frequency_cm-1": 349, "symmetry": "B1u (∥ c)", "relative_intensity": 2, "raman_active": false, "kinetic_energy": "As 36%, Cr 33%, O 31%"}, {"frequency_cm-1": 353, "symmetry": "Ag", "relative_intensity": null, "raman_active": true, "kinetic_energy": "O 92%", "motion": "bends AsO₄ groups"}, {"frequency_cm-1": 363, "symmetry": "B3u (∥ a)", "relative_intensity": 0, "raman_active": false, "kinetic_energy": "Cr 51%, O 35%"}, {"frequency_cm-1": 364, "symmetry": "B2g", "relative_intensity": null, "raman_active": true, "kinetic_energy": "O 96%", "motion": "bends AsO₄ groups"}, {"frequency_cm-1": 386, "symmetry": "B1u (∥ c)", "relative_intensity": 5, "raman_active": false, "kinetic_energy": "O 75%, Cr 17%", "motion": "bends AsO₄ groups"}, {"frequency_cm-1": 388, "symmetry": "B3u (∥ a)", "relative_intensity": 1, "raman_active": false, "kinetic_energy": "Cr 50%, O 39%"}, {"frequency_cm-1": 396, "symmetry": "Ag", "relative_intensity": null, "raman_active": true, "kinetic_energy": "O 82%, As 18%", "motion": "bends AsO₄ groups"}, {"frequency_cm-1": 415, "symmetry": "B3g", "relative_intensity": null, "raman_active": true, "kinetic_energy": "O 96%", "motion": "turns AsO₄ groups"}, {"frequency_cm-1": 417, "symmetry": "Au", "relative_intensity": null, "raman_active": false, "kinetic_energy": "O 73%, Cr 27%", "motion": "stretches Cr–O"}, {"frequency_cm-1": 418, "symmetry": "B1g", "relative_intensity": null, "raman_active": true, "kinetic_energy": "O 92%", "motion": "turns AsO₄ groups"}, {"frequency_cm-1": 424, "symmetry": "B2g", "relative_intensity": null, "raman_active": true, "kinetic_energy": "O 80%, As 20%", "motion": "bends AsO₄ groups"}, {"frequency_cm-1": 441, "symmetry": "B2u (∥ b)", "relative_intensity": 33, "raman_active": false, "kinetic_energy": "O 88%", "motion": "stretches Cr–O"}, {"frequency_cm-1": 443, "symmetry": "Ag", "relative_intensity": null, "raman_active": true, "kinetic_energy": "O 99%", "motion": "bends AsO₄ groups"}, {"frequency_cm-1": 450, "symmetry": "B1u (∥ c)", "relative_intensity": 20, "raman_active": false, "kinetic_energy": "Cr 49%, O 39%", "motion": "stretches Cr–O"}, {"frequency_cm-1": 457, "symmetry": "B3u (∥ a)", "relative_intensity": 0, "raman_active": false, "kinetic_energy": "O 45%, Cr 37%, As 18%"}, {"frequency_cm-1": 457, "symmetry": "B2g", "relative_intensity": null, "raman_active": true, "kinetic_energy": "O 100%", "motion": "bends AsO₄ groups"}, {"frequency_cm-1": 482, "symmetry": "B1g", "relative_intensity": null, "raman_active": true, "kinetic_energy": "O 94%", "motion": "bends AsO₄ groups"}, {"frequency_cm-1": 484, "symmetry": "B2u (∥ b)", "relative_intensity": 17, "raman_active": false, "kinetic_energy": "O 67%, Cr 31%", "motion": "stretches Cr–O"}, {"frequency_cm-1": 491, "symmetry": "B3g", "relative_intensity": null, "raman_active": true, "kinetic_energy": "O 93%", "motion": "bends AsO₄ groups"}, {"frequency_cm-1": 498, "symmetry": "Au", "relative_intensity": null, "raman_active": false, "kinetic_energy": "O 76%, Cr 21%", "motion": "stretches Cr–O"}, {"frequency_cm-1": 501, "symmetry": "B3u (∥ a)", "relative_intensity": 25, "raman_active": false, "kinetic_energy": "O 57%, Cr 42%", "motion": "stretches Cr–O"}, {"frequency_cm-1": 516, "symmetry": "B1u (∥ c)", "relative_intensity": 47, "raman_active": false, "kinetic_energy": "O 65%, Cr 32%", "motion": "stretches Cr–O"}, {"frequency_cm-1": 548, "symmetry": "B3g", "relative_intensity": null, "raman_active": true, "kinetic_energy": "O 91%", "motion": "bends AsO₄ groups"}, {"frequency_cm-1": 553, "symmetry": "B2u (∥ b)", "relative_intensity": 73, "raman_active": false, "kinetic_energy": "O 71%, Cr 16%", "motion": "bends AsO₄ groups"}, {"frequency_cm-1": 593, "symmetry": "B1g", "relative_intensity": null, "raman_active": true, "kinetic_energy": "O 95%", "motion": "bends AsO₄ groups"}, {"frequency_cm-1": 604, "symmetry": "Au", "relative_intensity": null, "raman_active": false, "kinetic_energy": "O 72%, Cr 17%", "motion": "bends AsO₄ groups"}, {"frequency_cm-1": 711, "symmetry": "B3u (∥ a)", "relative_intensity": 100, "raman_active": false, "kinetic_energy": "O 86%", "motion": "stretches As–O antisymmetrically"}, {"frequency_cm-1": 729, "symmetry": "Ag", "relative_intensity": null, "raman_active": true, "kinetic_energy": "O 85%", "motion": "stretches As–O antisymmetrically"}, {"frequency_cm-1": 731, "symmetry": "B2g", "relative_intensity": null, "raman_active": true, "kinetic_energy": "O 89%", "motion": "stretches As–O"}, {"frequency_cm-1": 737, "symmetry": "B1u (∥ c)", "relative_intensity": 64, "raman_active": false, "kinetic_energy": "O 86%", "motion": "stretches As–O antisymmetrically"}, {"frequency_cm-1": 744, "symmetry": "B3u (∥ a)", "relative_intensity": 19, "raman_active": false, "kinetic_energy": "O 90%", "motion": "stretches As–O"}, {"frequency_cm-1": 750, "symmetry": "B1u (∥ c)", "relative_intensity": 10, "raman_active": false, "kinetic_energy": "O 87%", "motion": "stretches As–O antisymmetrically"}, {"frequency_cm-1": 775, "symmetry": "Ag", "relative_intensity": null, "raman_active": true, "kinetic_energy": "O 92%", "motion": "stretches As–O"}, {"frequency_cm-1": 831, "symmetry": "B2g", "relative_intensity": null, "raman_active": true, "kinetic_energy": "O 88%", "motion": "stretches As–O antisymmetrically"}, {"frequency_cm-1": 865, "symmetry": "Au", "relative_intensity": null, "raman_active": false, "kinetic_energy": "O 81%, As 19%", "motion": "stretches As–O antisymmetrically"}, {"frequency_cm-1": 867, "symmetry": "B2u (∥ b)", "relative_intensity": 57, "raman_active": false, "kinetic_energy": "O 84%, As 15%", "motion": "stretches As–O antisymmetrically"}, {"frequency_cm-1": 884, "symmetry": "B1u (∥ c)", "relative_intensity": 43, "raman_active": false, "kinetic_energy": "O 93%", "motion": "stretches As–O"}, {"frequency_cm-1": 885, "symmetry": "B3u (∥ a)", "relative_intensity": 16, "raman_active": false, "kinetic_energy": "O 94%", "motion": "stretches As–O"}, {"frequency_cm-1": 885, "symmetry": "Ag", "relative_intensity": null, "raman_active": true, "kinetic_energy": "O 96%", "motion": "stretches As–O"}, {"frequency_cm-1": 912, "symmetry": "B3g", "relative_intensity": null, "raman_active": true, "kinetic_energy": "O 84%, As 16%", "motion": "stretches As–O antisymmetrically"}, {"frequency_cm-1": 913, "symmetry": "B2g", "relative_intensity": null, "raman_active": true, "kinetic_energy": "O 91%", "motion": "stretches As–O"}, {"frequency_cm-1": 917, "symmetry": "B1g", "relative_intensity": null, "raman_active": true, "kinetic_energy": "O 81%, As 19%", "motion": "stretches As–O antisymmetrically"}]}, "ground_state": {"method": "r²SCAN+U", "program": "dft", "energy_above_hull_meV_per_atom": 19, "magnetic_order": "ferromagnetic", "kind_of_order_is_decided_in_this_method": false}, "notes_on_the_results": {"notes": ["The Born charges, as means over directions and each element's atoms, are 3.38 for Cr, 4.19 for As and −1.89 for O.", "The remaining notes are on the crystal's structure and ground state.", "The crystal lies 19 meV per atom above another structure of this formula, one from our own calculations in space group Pbcn.", "The magnetic order is undecided, since the lowest states are too close to rank with confidence.", "The gap depends on the order: in r²SCAN+U and on the same k-points, another state, with opposed spins and no net moment, has a gap that is 0.28 eV wider."]}, "run_times": {"this_property": ["r²SCAN+U finite-difference Γ-point phonons with their ground state (24 atoms, 48 k-points, spin-polarised): 6.5 min on 16 vCPUs (AMD EPYC).", "r²SCAN+U single point with Berry-phase polarisation, 22 runs (24 atoms, 120 k-points, spin-polarised): 75 s to 2.3 min each on 16 vCPUs, summing to 40 min.", "HSE06 single point (24 atoms, 16 k-points, spin-polarised): 33 s on 16 vCPUs (AMD EPYC).", "HSE06 DFPT permittivity and Born charges with their ground state (24 atoms, 16 k-points, spin-polarised): 10 min on 32 vCPUs (AMD EPYC).", "Together these used 18 vCPU-hours."]}}